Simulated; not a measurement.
{"formula": "Ag2PO4", "space_group": "P2_1/m", "property": "relaxed structure and formation energy", "method": {"name": "r²SCAN", "program": "dft", "known_error": "On oxides and halides in our tests, it missed measured formation enthalpies by 0.07 eV per atom and volumes by 1% on average. Its competing phases and elements may have used any of our builds. Put on one zero, their energies agreed within 0.13 meV per atom in nine of ten, but about one magnetic run in fifty ended in another state."}, "notes": ["DFT took every step of the relaxation. No distortion of lower symmetry was looked for, except any that an order of spins or orbitals brings, so the crystal may be unstable against one.", "The hull is built from a list of measured and predicted phases of these elements, in the same method. Most of those were relaxed by a learned potential and then loosely by DFT, which in a few left the potential's cell as it was.", "In our tests the cohesive energies of 22 transition metals missed by 0.4 eV per atom on average, and a compound carries its elements' errors in proportion.", "The states at the Fermi level are averaged over about 0.1 eV.", "A label such as Ag1 counts that element's sites, in the structure's order.", "The formation energy is relative to fcc Ag, black P (measured enthalpies usually start from red P or else from white P, which lies higher) and O₂ molecules.", "Without a U, r²SCAN can turn an insulating oxide or halide with moments into a metal.", "r²SCAN can give a metal moments that are too large, or that the real one lacks, and can choose the wrong order."], "caution": "Some of these results are doubtful; see the notes after them.", "structure": {"cell": {"a": 6.001, "b": 5.95, "c": 6.188, "beta": 107.19}, "sites": [["Ag", "2e", 0.1375, 0.25, 0.0397], ["Ag", "2e", 0.6554, 0.25, 0.3943], ["P", "2e", 0.6269, 0.25, 0.8522], ["O", "2e", 0.3725, 0.25, 0.8439], ["O", "2e", 0.793, 0.25, 0.0982], ["O", "4f", 0.3134, 0.5443, 0.2775]], "relaxed_in": "r²SCAN", "before_relaxation": {"source": "a calculated one from the Alexandria database", "space_group": "P2_1/m", "cell": {"a": 5.977, "b": 5.926, "c": 6.238, "beta": 100.76}, "sites": [["Ag", "2e", 0.232, 0.25, 0.0919], ["Ag", "2e", 0.7412, 0.25, 0.3656], ["P", "2e", 0.6658, 0.25, 0.807], ["O", "2e", 0.4114, 0.25, 0.816], ["O", "2e", 0.8191, 0.25, 0.0392], ["O", "4f", 0.2672, 0.5435, 0.3271]]}}, "values": {"formation_energy_eV_per_atom": -1.229, "energy_above_hull_meV_per_atom": 106, "cohesive_energy_eV_per_atom": 4.16, "band_gap_eV": 0.0, "states_at_fermi_level_per_eV_per_atom": 0.25, "unenhanced_sommerfeld_coefficient_mJ_per_K2_per_mol_of_atoms": 0.6, "density_g_per_cm3": 4.89, "volume_Å3_per_atom": 15.08, "magnetic_order": "ferromagnetic", "kind_of_order_is_decided_in_this_method": false, "net_moment_μB_per_formula_unit": 1.0, "dimensions_of_bonding": 3, "is_polar": false, "nearest_neighbours_Å": {"P–O": 1.51, "Ag–O": 2.11}, "neighbours": {"Ag1": "4 O (1 at 2.11, 1 at 2.20 and 2 at 2.33 Å) [AgO₄, with angles of 96, 97, 100 and 156°]", "Ag2": "5 O (1 at 2.22, 2 at 2.33 and 2 at 2.63 Å)", "P": "4 O (1 at 1.51, 1 at 1.55 and 2 at 1.56 Å)", "O1": "1 P at 1.51 Å and 1 Ag at 2.11 Å (P–O–Ag 145°)", "O2": "1 P at 1.55 Å and 2 Ag at 2.20 and 2.22 Å", "O3": "1 P at 1.56 Å and 3 Ag (2 at 2.33 and 1 at 2.63 Å)"}, "shortest_distances_of_other_pairs_Å": {"Ag–P": 2.89, "Ag–Ag": 3.23}, "lowest_mixture_of_other_formulas": [{"formula": "Ag3P2O7", "space_group": "C2/c", "share_of_atoms": 0.571, "formation_energy_eV_per_atom": -1.503, "structure_is_from": "OQMD"}, {"formula": "Ag3PO4", "space_group": "C2/c", "share_of_atoms": 0.381, "formation_energy_eV_per_atom": -1.234, "structure_is_by_analogy": true}, {"formula": "O2", "space_group": "C2/m", "share_of_atoms": 0.048, "formation_energy_eV_per_atom": -0.028, "structure_is_from": "the Materials Project"}], "energy_above_that_mixture_meV_per_atom": 101}, "notes_on_the_results": {"notes": ["The crystal's relaxation moved far from the starting structure.", "Through its 4 O, Ag1 shares an edge with 1 Ag, and corners with 3 Ag (Ag–O–Ag 137 to 148°) and 4 P. Through its 5 O, Ag2 shares edges with 3 Ag and 1 P, and corners with 3 Ag (Ag–O–Ag 137 to 148°) and 3 P. Through its 4 O, P shares an edge with 1 Ag, and corners with 7 Ag.", "Started from a learned potential's guess instead, DFT relaxes the crystal into another form, which isn't clearly lower.", "The crystal lies 106 meV per atom above another structure of this formula, one built by analogy with a form of Ag₂SO₄, in space group Fddd. That structure has a formation energy of −1.335 eV per atom and 12.8 Å³ per atom, and is listed with 14 atoms in its primitive cell. On its own mesh of k-points, that structure's gap is zero in r²SCAN (a full calculation may find another magnetic order, and a gap that differs by about 1 eV).", "The Ag₃PO₄ in the mixture lies 12 meV per atom below a measured form, which is in space group P-43n (COD 1007043).", "The magnetic order is undecided, since the lowest states are too close to rank with confidence.", "It has no gap, as the valence and conduction bands overlap, by at least 0.35 eV."]}, "run_times": {"relaxation_and_ground_state": ["The learned potential PET-MAD, first guess at the structure, which DFT may not use (14 atoms): 20 s on 4 vCPUs (AMD EPYC).", "r²SCAN single point, 14 runs (14 atoms): from 12 s (90 k-points, light settings) to 54 s (90 k-points, spin-polarised, light settings) on 4 vCPUs (Intel Xeon), summing to 6.6 min.", "r²SCAN single point, 60 runs (spin-polarised): from 6 s (14 atoms, 120 k-points, light settings) to 77 s (28 atoms, 240 k-points) on 16 vCPUs, summing to 22 min.", "r²SCAN relaxation, 7 runs (spin-polarised): from 9 s (14 atoms, 72 k-points, 2 steps) to 2.1 min (28 atoms, 224 k-points, 6 steps) on 16 vCPUs (Intel Xeon), summing to 5.0 min.", "r²SCAN single point with band energies, 5 runs (14 atoms, 448 k-points, spin-polarised): from 27 s (bands at 11 k-points) to 47 s (bands at 323 k-points) on 16 vCPUs (Intel Xeon), summing to 3.1 min.", "Together these used 8.6 vCPU-hours."]}}